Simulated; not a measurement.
{"series": "The ions of BH₃₋ₙ(iPr)ₙ, in the gas", "what_changes": "the number of H ligands that iPr replaces, n", "about": "These values are gathered from the members' own records, and the series may have further members that aren't given here. A pair of members is compared in the methods that have both. The methods disagree on it if two put it in opposite orders, each by more than any stated margin, and it's otherwise too close to tell if one is within that margin. Signs are counted likewise. A percentage is null where the mean size is within the margin. Agreement between methods doesn't show that they're right.", "quantities": [{"quantity": "the vertical ionisation energy, in eV", "methods_and_checks": ["Single points in PySCF, in a triple-zeta basis with diffuse functions (quadruple zeta for CCSD(T)), on ωB97X-D3(BJ) structures, with a shared spin–orbit shift and, unless the value is vertical, zero-point energy. A member may never have been made. The check that follows covers only the members that are marked as within it. On 58 measured vertical ionisation energies of main-group molecules (all closed-shell, and mostly halides, hydrides and organics), ωB97M-V is off by a mean of 0.14 eV (1.3%), which passes the limit of 3% that was set beforehand, as do its trends."], "members": [{"member": "BH3", "note": "It's within the check.", "ωB97M-V": 13.18, "PBE0-D3(BJ)": 13.02, "r²SCAN-D4": 12.94, "B2GP-PLYP-D3(BJ)": 13.15, "CCSD(T)": 13.29}, {"member": "BH2(iPr)", "note": "It's within the check.", "ωB97M-V": 10.72, "PBE0-D3(BJ)": 10.48, "r²SCAN-D4": 10.31, "B2GP-PLYP-D3(BJ)": 10.73, "CCSD(T)": 10.89}, {"member": "BH(iPr)2", "note": "It's within the check.", "ωB97M-V": 9.94, "PBE0-D3(BJ)": 9.59, "r²SCAN-D4": 9.34, "B2GP-PLYP-D3(BJ)": 9.85, "CCSD(T)": 10.06}, {"member": "B(iPr)3", "note": "It's within the check.", "ωB97M-V": 9.47, "PBE0-D3(BJ)": 9.12, "r²SCAN-D4": 8.85, "B2GP-PLYP-D3(BJ)": 9.42}], "agreement": {"margin": 0.05, "all methods": {"on_each_member's_sign": {"agree": 4, "disagree": 0}, "on_each_pair's_order": {"agree": 6, "disagree": 0}}, "PBE0-D3(BJ) against ωB97M-V": {"on_each_member's_sign": {"agree": 4, "disagree": 0}, "on_each_pair's_order": {"agree": 6, "disagree": 0}, "mean_difference": -0.275, "mean_absolute_difference_as_percent_of_the_mean_size": 2.5, "mean_absolute_difference_in_changes_between_members_as_percent_of_their_mean_size": 5.7}, "r²SCAN-D4 against ωB97M-V": {"on_each_member's_sign": {"agree": 4, "disagree": 0}, "on_each_pair's_order": {"agree": 6, "disagree": 0}, "mean_difference": -0.468, "mean_absolute_difference_as_percent_of_the_mean_size": 4.3, "mean_absolute_difference_in_changes_between_members_as_percent_of_their_mean_size": 11.2}, "B2GP-PLYP-D3(BJ) against ωB97M-V": {"on_each_member's_sign": {"agree": 4, "disagree": 0}, "on_each_pair's_order": {"agree": 6, "disagree": 0}, "mean_difference": -0.04, "mean_absolute_difference_as_percent_of_the_mean_size": 0.4, "mean_absolute_difference_in_changes_between_members_as_percent_of_their_mean_size": 2.7}, "CCSD(T) against ωB97M-V": {"on_each_member's_sign": {"agree": 3, "disagree": 0}, "on_each_pair's_order": {"agree": 3, "disagree": 0}, "mean_difference": 0.133, "mean_absolute_difference_as_percent_of_the_mean_size": 1.2, "mean_absolute_difference_in_changes_between_members_as_percent_of_their_mean_size": 1.9}}}, {"quantity": "the adiabatic ionisation energy, in eV", "methods_and_checks": ["Single points in PySCF, in a triple-zeta basis with diffuse functions (quadruple zeta for CCSD(T)), on ωB97X-D3(BJ) structures, with a shared spin–orbit shift and, unless the value is vertical, zero-point energy. A member may never have been made. Each ion has the lowest form that any start reached. Other isomers weren't searched for, and may lie lower. The check that follows covers only the members that are marked as within it. On 34 measured adiabatic ionisation energies of main-group molecules (mostly small hydrides, halides and alkyls, and none of Ga, In, Sn or Zn), ωB97M-V is off by a mean of 0.16 eV (1.6%), which passes the limit of 3% that was set beforehand, as do its trends."], "members": [{"member": "BH3", "note": "It's within the check.", "ωB97M-V": 11.87, "PBE0-D3(BJ)": 11.75, "r²SCAN-D4": 11.71, "B2GP-PLYP-D3(BJ)": 11.86, "CCSD(T)": 11.98}, {"member": "BH2(iPr)", "note": "It's within the check.", "ωB97M-V": 9.51, "PBE0-D3(BJ)": 9.27, "r²SCAN-D4": 9.17, "B2GP-PLYP-D3(BJ)": 9.53, "CCSD(T)": 9.62}, {"member": "BH(iPr)2", "note": "It's within the check.", "ωB97M-V": 9.04, "PBE0-D3(BJ)": 8.75, "r²SCAN-D4": 8.56, "B2GP-PLYP-D3(BJ)": 8.97, "CCSD(T)": 9.14}, {"member": "B(iPr)3", "note": "It's within the check.", "ωB97M-V": 8.6, "PBE0-D3(BJ)": 8.37, "r²SCAN-D4": 8.2, "B2GP-PLYP-D3(BJ)": 8.58}], "agreement": {"margin": 0.05, "all methods": {"on_each_member's_sign": {"agree": 4, "disagree": 0}, "on_each_pair's_order": {"agree": 6, "disagree": 0}}, "PBE0-D3(BJ) against ωB97M-V": {"on_each_member's_sign": {"agree": 4, "disagree": 0}, "on_each_pair's_order": {"agree": 6, "disagree": 0}, "mean_difference": -0.22, "mean_absolute_difference_as_percent_of_the_mean_size": 2.3, "mean_absolute_difference_in_changes_between_members_as_percent_of_their_mean_size": 5.1}, "r²SCAN-D4 against ωB97M-V": {"on_each_member's_sign": {"agree": 4, "disagree": 0}, "on_each_pair's_order": {"agree": 6, "disagree": 0}, "mean_difference": -0.345, "mean_absolute_difference_as_percent_of_the_mean_size": 3.5, "mean_absolute_difference_in_changes_between_members_as_percent_of_their_mean_size": 9.9}, "B2GP-PLYP-D3(BJ) against ωB97M-V": {"on_each_member's_sign": {"agree": 4, "disagree": 0}, "on_each_pair's_order": {"agree": 6, "disagree": 0}, "mean_difference": -0.02, "mean_absolute_difference_as_percent_of_the_mean_size": 0.3, "mean_absolute_difference_in_changes_between_members_as_percent_of_their_mean_size": 2.7}, "CCSD(T) against ωB97M-V": {"on_each_member's_sign": {"agree": 3, "disagree": 0}, "on_each_pair's_order": {"agree": 3, "disagree": 0}, "mean_difference": 0.107, "mean_absolute_difference_as_percent_of_the_mean_size": 1.1, "mean_absolute_difference_in_changes_between_members_as_percent_of_their_mean_size": 0.4}}}, {"quantity": "the peak of the total cross section for ionisation by electrons, in Å²", "methods_and_checks": ["The binary-encounter-Bethe (BEB) model, on PySCF's Hartree–Fock orbitals with its threshold moved to DFT's ionisation energy, or on G₀W₀'s levels from ωB97X-D3(BJ). Both have core potentials beyond Ne. On 13 measured peak cross sections of main-group molecules (etchants, CO2 and halides of Si, Ga, Ge and Sn), BEB on Hartree–Fock's levels is off by a mean of 1.54 Å² (20.6%), and it misses the limits that were set beforehand (20% in values, 50% in their differences, and 85% of those with the right sign). On those 13, BEB on G₀W₀'s levels is off by 22.7%, and misses the limits too. On 7 more (alcohols, oxides of nitrogen and C2H2), which are too few to judge, the two are off by 12.5% and 20.6%, or 16.1% and 19.5% with a rough value for SiMe4."], "members": [{"member": "BH3", "BEB on Hartree–Fock's levels": 3.24, "BEB on G₀W₀'s levels": 3.23}, {"member": "BH2(iPr)", "BEB on Hartree–Fock's levels": 10.8, "BEB on G₀W₀'s levels": 11.7}, {"member": "BH(iPr)2", "BEB on Hartree–Fock's levels": 18.4, "BEB on G₀W₀'s levels": 20.4}, {"member": "B(iPr)3", "BEB on Hartree–Fock's levels": 26.4, "BEB on G₀W₀'s levels": 29.4}], "agreement": {"BEB on G₀W₀'s levels against BEB on Hartree–Fock's levels": {"on_each_member's_sign": {"agree": 4, "disagree": 0}, "on_each_pair's_order": {"agree": 6, "disagree": 0}, "mean_difference": 1.47, "mean_absolute_difference_as_percent_of_the_mean_size": 10.0, "mean_absolute_difference_in_changes_between_members_as_percent_of_their_mean_size": 13.1}}}, {"quantity": "the mean static electronic polarisability, in Å³", "methods_and_checks": ["ωB97M-V without its VV10 term, in PySCF, with all electrons in x2c-TZVPPall and diffuse functions. The polarisability is the electronic part alone, from the dipole in small static fields. The check that follows covers only the members that are marked as within it. On 16 measured polarisabilities (of hydrides, halides, three metallocenes and OsO4), ωB97M-V is off by a mean of 0.31 Å³ (3.6%), which passes the limit of 6% that was set beforehand, as do its trends."], "members": [{"member": "BH3", "ωB97M-V": 2.6}, {"member": "BH2(iPr)", "ωB97M-V": 8.11}, {"member": "BH(iPr)2", "ωB97M-V": 13.6}, {"member": "B(iPr)3", "ωB97M-V": 18.6}]}]}